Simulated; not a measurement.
{"formula": "Sr2TiO4", "space_group": "I4/mmm", "property": "the electronic and static permittivities, Born charges and optical vibrations at Γ", "method": {"name": "the dielectric response, starting from the crystal as relaxed in r²SCAN", "program": "our DFT code", "run_in": "r²SCAN", "as_run": ["Our DFT code calculated the response to a field and the vibrations at Γ by perturbation theory in r²SCAN, for the relaxed crystal."], "by_quantity": ["birefringence: r²SCAN, of the electrons alone, at long wavelengths; in size", "refractive index: r²SCAN, of the electrons alone, at long wavelengths"], "in_general": "Perturbation theory gives the electronic permittivity and, except in most magnets, the Born charges. Where it can't take the ground state's functional, another stands in. Harmonic vibrations give the ions' part. Against measurements, r²SCAN's electronic permittivity was typically 5% off (HSE06's 2%), at worst 31% high or 66% low, and the top frequency 3%. Across 120 crystals, r²SCAN's static permittivity was typically 4% off below 20, and 21% above. Our DFT code gives the electrons' response and force constants. A repeat uses VASP. Our own scripts take slopes where runs give only forces or Berry phases, impose symmetry and sum rules, find the modes, and apply Gonze and Lee's formulas."}, "notes": ["Our DFT code calculated the response to a field and the vibrations at Γ by perturbation theory in r²SCAN, for the relaxed crystal."], "values": {"electronic_permittivity": 4.55, "static_permittivity": 59.7, "refractive_index": 2.133, "birefringence": 0.053, "lowest_optical_vibration_at_Γ_in_cm⁻¹": 117, "highest_vibration_at_Γ_without_the_longitudinal_shift_in_cm⁻¹": 564, "highest_vibration_at_Γ_with_the_longitudinal_shift_in_cm⁻¹": 727}, "structure": {"cell": {"a": 3.889, "c": 12.586}, "sites": [["Sr", "4e", 0, 0, 0.3547], ["Ti", "2a", 0, 0, 0], ["O", "4c", 0, 0.5, 0], ["O", "4e", 0, 0, 0.1578]], "relaxed_in": "r²SCAN", "starting_structure": "a measured one from the Crystallography Open Database"}, "notes_on_the_results": {"notes": ["Electronic permittivity ε∞, with the ions held: 4.62 in the plane of a and b and 4.40 along c, with a mean of 4.55. Well below the gap and above the vibrations, the mean gives a refractive index of 2.133, and the birefringence is 0.053, with the lower index for a field along c.", "Born charges in e, as means over directions: Sr +2.46, Ti +6.28 (principal values +5.13, +6.85 and +6.85), O1 −2.99 (principal values −5.44, −2.00 and −1.52), O2 −2.61 (principal values −3.72, −2.06 and −2.06).", "Static permittivity, with the ions free and the cell held: 80.1 in the plane of a and b and 18.8 along c, with a mean of 59.7. Of the 55.1 that the ions add to the mean, 41.5 comes from the vibration at 135 cm⁻¹ (kinetic energy 78% O and 19% Sr) and 6.89 from that at 188 cm⁻¹ (81% Ti and 18% Sr). The polar vibrations' mean frequency, weighted by what each adds and taken over inverse squares, is 147 cm⁻¹.", "Optical vibrations at Γ, without the longitudinal shift, in cm⁻¹: 117 (×2), 135* (×2), 188* (×2), 204, 215*, 242* (×2), 279 (×2), 312, 349*, 490*, 546* (×2), 564. Those marked * are infrared-active. The lowest one's kinetic energy is 99% Sr, and the highest one's 99% O. With the field that a long polar wave brings, the highest frequency in any direction is 727 cm⁻¹, and that vibration's kinetic energy is 81% O and 17% Ti."]}, "run_times": {"this_calculation": ["Our DFT code, r²SCAN DFPT Γ-point phonons, permittivity and Born charges with their ground state (7 atoms, 147 k-points, 256-point k-mesh for the field's response in a reduced basis, 800-point k-mesh for the sum of the electric susceptibility): 11 min on 4 vCPUs (Intel Xeon)."]}}